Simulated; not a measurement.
{"subject": "A step of wet etching: the Ge–H bond of GeH₂(SiH₃)–H, attacked in water by water, with 3 further water molecules", "context": "The cluster is a free molecule that stands for one site of SiGe, with no lattice to hold it. The etchant is met in rinses and every aqueous bath. Clusters and etchants are crossed systematically, so this needn't be a workable etch, and one step's rate isn't a film's etch rate.", "cluster_smiles": "[SiH3][GeH2:1][H:2]", "etchant_smiles": "[OH2:3]", "numbered_atoms": "1 is the centre, 2 leaves it, and 3 or an atom like it attacks. Protons on N, O, S and halogens are free to move, so the names are of the starting forms.", "total_charge": 0, "method": {"search": "A learned potential (OrbMol-v2), with a correction for the solvent that we fitted to DFT, searched at random for the complexes, intermediates and saddles, with protons passing directly or by way of the other molecules. It kept only paths on which the named etchant breaks the named bond, though a water may bind the centre too, and which leave the cluster's other bonds whole. So an attack by another of the molecules, on another bond or on a capping group may be faster. Most of that search ran on a quicker network that we taught to copy the potential, which then refined the lowest. All structures are closed shells, so no path by way of radicals, or of the solid's own electrons and holes, was searched.", "structures_and_vibrations": "B3LYP-D4 in PySCF, in a C-PCM continuum of water with SMD's radii (but at least 2 Å for metals), then converged the lowest candidates, followed each saddle downhill to both its ends by relaxations in short steps, and gave the vibrations, by differences of its forces. Its basis is def2-SVP on H to F, and def2-TZVP on heavier atoms without the main groups' f functions, with diffuse functions on N, chalcogens and halogens. Every structure, vibration and energy here is from DFT or beyond. ", "energies": "Final energies are single points by PySCF, in the def2-TZVPD basis with density fitting, in SMD's continuum of water at 25 °C, with SMD18's radii for Br and I and at least 2 Å for each metal. Elements past Kr have def2's scalar-relativistic core potentials, and there is no other relativity, no spin–orbit coupling and no counterpoise correction. The second continuum is C-PCM, with 1.2 times the van der Waals radii (1.32 Å for H, and at least 2.4 Å for metals) and no surface tensions. The values in a vacuum are on the same structures. There most ions with two or more negative charges don't bind their last electrons, which only the basis holds in. CCSD(T) is a composite estimate of its basis limit in a vacuum, with ωB97M-V's solvation energy added: Hartree–Fock in quadruple zeta, MP2's correlation extrapolated from triple and quadruple zeta (both by PySCF), and Psi4's DLPNO-CCSD(T) less its local MP2 in triple zeta, with its normal cut-offs, but for a tight one on pairs and looser ones on triples. The bases are jun-cc-pV(n+d)Z for H, B to F and Al to Cl, cc-pwCVnZ for the d block, and aug-cc-pwCVnZ less its highest diffuse shell for the heavier p block, with core potentials from Cu on. The d block's outer cores and the heavier p block's d shells are correlated, and other cores are frozen. On 14 small reactions of ours, the local approximation was 0.014 eV (0.6% of their mean size) from canonical CCSD(T) on average, and at most 0.04 eV (3%), and bound every complex a little too weakly.", "charges_and_bond_orders": "Charges, Wiberg's bond orders (both in intrinsic atomic orbitals) and frontier levels are ωB97M-V's in SMD. Atoms are numbered by their lines in that point's own structure, and angles are in degrees.", "free_energies": "A free energy adds to each method's energy the zero-point and thermal terms of a rigid rotor and harmonic oscillator, with Grimme's free-rotor entropy for soft modes, at 1 mol/L. Each state is the lowest arrangement that was found for it, with no symmetry number or entropy of conformers, so values are for one bond. Changes of conformer and of hydrogen bonds, the moves of protons away from an intermediate's centre or within the reactants' and products' complexes, and a metal's uptake of water are all taken to be fast.", "barriers_and_rates": "The barrier is the largest rise in free energy along the path, from the separate reactants, their complex, or any intermediate that is reached before that rise's top. B3LYP-D4, with estimated thermal terms, judges which minima off the path are so reached. But where such a minimum seemed deep enough to raise the barrier, and its way in lay within about 30 kJ/mol of that top, ωB97M-V at 25 °C settles it for all methods. Every method's barrier is along the path that is lowest by ωB97M-V, which needn't be its own lowest. Rates are Eyring's, with no tunnelling or recrossing. The continuum is that of pure water at 25 °C at every temperature, which is a rough stand-in for a hot or concentrated bath, and its own entropy is counted in the energy. Bringing molecules together costs a gas's entropy here, so a barrier from the separate reactants probably grows too fast with temperature, by roughly 15 kJ/mol in 100 K, and these rates give no reliable activation energy."}, "known_errors": "These calculations missed their check against measurements, in every method. On 31 measured rates of molecules in water, ωB97M-V's barriers are 13 kJ/mol (17%) off on average, which is over a hundredfold in rate. It orders 49 of 53 clearly different pairs of molecules' rates rightly, but its differences are about as far off as the measured ones are large. Against 19 etch rates of Si, Ge and their compounds, each taken as one site's barrier, it's 27 kJ/mol (30%) off, and orders only 16 of 21 clear pairs rightly, so it doesn't predict selectivities. Its 22 activation energies are 30 kJ/mol (51%) too low on average. No molecule tested an oxidation, fluoride's attack on Si, or any bond of Si or Ge but Si–O, and nothing tested HfO₂, ZrO₂, a low-k film or any III–V compound but AlN. For bonds of Ge, ωB97M-V rightly makes SiGe slower than Si in TMAH, but with a barrier 40 kJ/mol (46%) too high. That of Ge in H₂O₂ is 57 (83%) too high, which wrongly makes it slower than Si there, though it really etches far faster. In our own tests, three new searches in place of the one, with an earlier and less thorough way of following them up, moved 102 barriers by 4 kJ/mol (6%) on average, 13 of them by over 10, and by at most 26. Converging and vibrating the structures again in a triple-zeta basis on every atom moved 21 smaller cases' barriers by 1.2 kJ/mol (1.4%) on average, and by at most 4. The forces leave out the grid's response. Adding it, on a finer grid, moved 34 structures' free energies by 0.3 kJ/mol on average (0.4% of a typical barrier), and by at most 3.", "separate_reactants": {"about": "The zero of every level is the cluster alone at 1 mol/L, and the etchant together with its waters at 13.8 mol/L, which is pure water's 55.3 shared among such clusters, each in the continuum.", "cluster": {"centre": "Ge2", "centre's_charge": 0.23, "centre's_neighbours": [{"atoms": "Ge2–H6", "group": "H, which leaves", "length_ang": 1.542, "bond_order": 0.97, "charge": -0.09}, {"atoms": "Ge2–Si1", "group": "SiH₃", "length_ang": 2.39, "bond_order": 1.01, "charge": 0.43, "angle_from_the_leaving_atom": 111}, {"atoms": "Ge2–H7", "group": "H", "length_ang": 1.542, "bond_order": 0.97, "charge": -0.09, "angle_from_the_leaving_atom": 108}, {"atoms": "Ge2–H8", "group": "H", "length_ang": 1.542, "bond_order": 0.97, "charge": -0.09, "angle_from_the_leaving_atom": 108}], "highest_filled_eV": -10.049, "lowest_empty_eV": 1.314}, "etchant_with_its_waters": {"molecules": "4 H₂O", "highest_filled_eV": -11.552}}, "mechanism": "direct: no adduct of the new group was found to lie on the path", "lowest_path_found": [{"point": "the reactants' complex", "molecules": "GeSiH₆ + 4 H₂O", "free_energy_at_25_C_kJ_per_mol": {"ωB97M-V": 22.2, "PBE0-D3(BJ)": 20.9, "r²SCAN-D4": 21.9, "LC-ωPBE-D3(BJ)": 21.4, "CCSD(T)": 24.0, "ωB97M-V in C-PCM": 31.9}, "energy_without_thermal_terms_by_ωB97M-V_kJ_per_mol": -17.0, "centre": "Ge2", "centre's_charge": 0.22, "centre's_neighbours": [{"atoms": "Ge2–H3", "group": "H, which leaves", "length_ang": 1.542, "bond_order": 0.97, "charge": -0.09}, {"atoms": "Ge2–Si1", "group": "SiH₃", "length_ang": 2.391, "bond_order": 1.01, "charge": 0.43, "angle_from_the_leaving_atom": 111}, {"atoms": "Ge2–H11", "group": "H", "length_ang": 1.544, "bond_order": 0.97, "charge": -0.09, "angle_from_the_leaving_atom": 108}, {"atoms": "Ge2–H12", "group": "H", "length_ang": 1.543, "bond_order": 0.97, "charge": -0.08, "angle_from_the_leaving_atom": 108}]}, {"point": "saddle 1", "what": "Between the two ends of its descents, Ge2–O7 forms, Ge2–H3 breaks, H13 moves from O4 to O6, H15 moves from O5 to O4, H17 moves from O6 to H3 and H20 moves from O7 to O5.", "unstable_mode_per_cm": "330i", "that_mode_mostly_changes": ["H3–H17", "Ge2–H3"], "free_energy_at_25_C_kJ_per_mol": {"ωB97M-V": 188.9, "PBE0-D3(BJ)": 177.4, "r²SCAN-D4": 168.0, "LC-ωPBE-D3(BJ)": 189.5, "CCSD(T)": 210.8, "ωB97M-V in C-PCM": 200.5}, "energy_without_thermal_terms_by_ωB97M-V_kJ_per_mol": 151.3, "centre": "Ge2", "centre's_charge": 0.42, "centre's_neighbours": [{"atoms": "Ge2–H3", "group": "H, which leaves", "length_ang": 1.805, "bond_order": 0.53, "charge": -0.3}, {"atoms": "Ge2–Si1", "group": "SiH₃", "length_ang": 2.392, "bond_order": 0.98, "charge": 0.4, "angle_from_the_leaving_atom": 87}, {"atoms": "Ge2–O7", "group": "OH", "length_ang": 2.079, "bond_order": 0.37, "charge": -0.95, "hydrogen_bonds_accepted": 1, "angle_from_the_leaving_atom": 172}, {"atoms": "Ge2–H11", "group": "H", "length_ang": 1.539, "bond_order": 0.93, "charge": -0.11, "angle_from_the_leaving_atom": 89}, {"atoms": "Ge2–H12", "group": "H", "length_ang": 1.542, "bond_order": 0.94, "charge": -0.1, "angle_from_the_leaving_atom": 91}], "other_changing_bonds": [{"atoms": "H3–H17", "length_ang": 1.245, "bond_order": 0.2}, {"atoms": "O4–H13", "length_ang": 1.44, "bond_order": 0.24}, {"atoms": "O6–H13", "length_ang": 1.065, "bond_order": 0.59}, {"atoms": "O6–H17", "length_ang": 1.073, "bond_order": 0.59}]}, {"point": "the products' complex", "molecules": "GeSiH₆O + H₂ + 3 H₂O", "free_energy_at_25_C_kJ_per_mol": {"ωB97M-V": 23.9, "PBE0-D3(BJ)": 27.7, "r²SCAN-D4": 20.1, "LC-ωPBE-D3(BJ)": 26.0, "CCSD(T)": 27.8, "ωB97M-V in C-PCM": 28.3}, "energy_without_thermal_terms_by_ωB97M-V_kJ_per_mol": 2.7, "centre": "Ge2", "centre's_charge": 0.65, "centre's_neighbours": [{"atoms": "Ge2–H3", "group": "H₂, which leaves", "length_ang": 4.193, "bond_order": 0, "charge": 0.01}, {"atoms": "Ge2–Si1", "group": "SiH₃", "length_ang": 2.397, "bond_order": 0.97, "charge": 0.4}, {"atoms": "Ge2–O4", "group": "OH", "length_ang": 1.836, "bond_order": 0.73, "charge": -0.86, "hydrogen_bonds_accepted": 1}, {"atoms": "Ge2–H11", "group": "H", "length_ang": 1.543, "bond_order": 0.94, "charge": -0.1}, {"atoms": "Ge2–H12", "group": "H", "length_ang": 1.539, "bond_order": 0.95, "charge": -0.09}], "imaginary_modes_counted_as_real_per_cm": ["25i"]}], "barrier": {"at_25_C_kJ_per_mol": {"ωB97M-V": 188.9, "PBE0-D3(BJ)": 177.4, "r²SCAN-D4": 168.0, "LC-ωPBE-D3(BJ)": 189.5, "CCSD(T)": 210.8, "ωB97M-V in C-PCM": 200.5}, "range_over_the_methods_kJ_per_mol": 42.8, "that_range_as_percent_of_ωB97M-V's_barrier": 23, "by_ωB97M-V_it_runs": "from the separate reactants to saddle 1", "its_parts_by_ωB97M-V_kJ_per_mol": {"energy_in_a_vacuum": 191.6, "the_continuum": -40.4, "zero_point_energy": -5.4, "thermal_enthalpy": -3.0, "minus_T_times_entropy": 46.1}, "the_same_rise_by_the_structures'_B3LYP-D4_kJ_per_mol": 190.3}, "rates": [{"celsius": 25, "barrier_by_ωB97M-V_kJ_per_mol": 188.9, "log10_of_the_rate_per_second_in_pure_water": {"ωB97M-V": -20.3, "PBE0-D3(BJ)": -18.3, "r²SCAN-D4": -16.6, "LC-ωPBE-D3(BJ)": -20.4, "CCSD(T)": -24.1, "ωB97M-V in C-PCM": -22.3}}, {"celsius": 80, "barrier_by_ωB97M-V_kJ_per_mol": 197.9, "log10_of_the_rate_per_second_in_pure_water": {"ωB97M-V": -16.4, "PBE0-D3(BJ)": -14.7, "r²SCAN-D4": -13.3, "LC-ωPBE-D3(BJ)": -16.5, "CCSD(T)": -19.6, "ωB97M-V in C-PCM": -18.1}}, {"celsius": 160, "barrier_by_ωB97M-V_kJ_per_mol": 211.1, "log10_of_the_rate_per_second_in_pure_water": {"ωB97M-V": -12.5, "PBE0-D3(BJ)": -11.1, "r²SCAN-D4": -10.0, "LC-ωPBE-D3(BJ)": -12.6, "CCSD(T)": -15.1, "ωB97M-V in C-PCM": -13.9}}], "net_reaction": {"about": "That bond's reaction with the neutral reagent, between separate molecules in the continuum with no explicit water, each at 1 mol/L but for water, which is pure. Against eight measured equilibria, ωB97M-V's net reactions are 28 kJ/mol (109%) too favourable for the four in which HF replaces a borate's OH, and 6 (47%) off on average for the rest.", "smiles": "O + [SiH3][GeH3] >> [H][H] + [OH][GeH2][SiH3]", "free_energy_at_25_C_kJ_per_mol": {"ωB97M-V": 6.1, "PBE0-D3(BJ)": 12.2, "r²SCAN-D4": 2.9, "LC-ωPBE-D3(BJ)": 10.1, "CCSD(T)": 9.8, "ωB97M-V in C-PCM": 3.0}, "energy_without_thermal_terms_by_ωB97M-V_kJ_per_mol": 19.5}, "other_saddles_or_held_points": {"about": "These are the structures' own B3LYP-D4 energies, with no thermal terms, above the reactants' complex. None is on the paths above.", "list": [{"between": ["the products' complex", "an adduct"], "is_a_saddle": true, "energy_kJ_per_mol": 177.8, "changing_bonds_ang": ["Ge–H 1.80", "H–H 1.22", "O–H 1.07"]}, {"between": ["the reactants' complex", "an adduct"], "is_a_saddle": true, "energy_kJ_per_mol": 179.3, "changing_bonds_ang": ["Ge–O 2.39", "O–H 1.52", "O–H 1.03"]}]}, "starts_in_the_search": 9366, "series": ["Ge–H, with H or SiH₃ on the centre, in which what changes is the number of SiH₃ groups on the centre", "Ge(SiH₃)–H, with H or OH on the centre, in which what changes is the number of OH groups on the centre", "Ge(SiH₃)–H, with H or F on the centre, in which what changes is the number of F groups on the centre", "GeH₂(SiH₃)–H with each etchant"], "structures_ang": {"the separate cluster": ["Si -0.064 -1.006 -0.659", "Ge 0.063 0.990 0.649", "H -1.444 -1.201 -1.174", "H 0.865 -0.924 -1.816", "H 0.305 -2.189 0.162", "H -0.323 2.220 -0.197", "H 1.495 1.201 1.182", "H -0.896 0.911 1.854"], "the reactants' complex": ["Si -1.851 1.074 -0.577", "Ge -0.078 2.131 -1.783", "H 0.739 1.105 -2.595", "O 0.384 -0.916 2.719", "O 2.019 0.321 0.880", "O -0.607 -2.573 0.756", "O 1.176 -1.484 -1.020", "H -2.510 0.042 -1.419", "H -2.870 2.085 -0.191", "H -1.338 0.430 0.656", "H 0.884 2.847 -0.811", "H -0.638 3.179 -2.766", "H 1.428 -0.021 1.596", "H -0.340 -0.362 3.048", "H 1.513 -0.773 -0.420", "H 1.707 1.221 0.700", "H -0.375 -3.505 0.880", "H -0.041 -1.542 2.081", "H 0.798 -1.011 -1.777", "H -0.002 -2.247 0.043"], "saddle 1": ["Si -0.938 -1.767 -0.281", "Ge 1.268 -0.963 0.171", "H 0.828 -1.021 1.920", "O -0.847 2.169 0.383", "O -0.062 1.299 -2.046", "O -0.327 0.907 2.482", "O 1.717 -0.628 -1.831", "H -1.192 -2.042 -1.721", "H -1.155 -3.031 0.476", "H -1.953 -0.786 0.188", "H 1.651 0.517 0.355", "H 2.387 -2.002 0.380", "H -0.555 1.411 1.572", "H -1.806 2.275 0.287", "H -0.526 1.809 -0.495", "H 0.316 2.033 -2.552", "H 0.211 0.007 2.252", "H -1.168 0.635 2.893", "H 1.508 -1.396 -2.384", "H 0.644 0.574 -2.049"], "the products' complex": ["Si 0.965 -1.576 1.033", "Ge 1.470 0.756 1.269", "H 2.614 -0.428 -2.587", "O 0.093 1.732 0.547", "O -2.372 -0.745 -1.012", "O -2.309 0.708 1.324", "O -0.341 0.818 -2.018", "H 2.081 -2.386 1.586", "H 0.780 -1.916 -0.399", "H -0.282 -1.896 1.773", "H 2.761 1.181 0.538", "H 1.500 1.237 2.731", "H 2.639 -0.064 -1.917", "H -0.023 1.491 -0.407", "H -2.420 -0.283 -0.138", "H -2.115 -1.656 -0.802", "H -1.454 1.165 1.110", "H -2.975 1.411 1.347", "H 0.431 0.274 -2.241", "H -1.040 0.175 -1.739"]}, "run_times": ["search by a learned potential (OrbMol-v2) plus a model of solvation, 2 runs (12 to 20 atoms): 287 to 918 s each on 16 vCPUs (AMD EPYC).", "convergence of saddles, with the descents to their ends, by B3LYP-D4 in C-PCM water, in PySCF, 3 runs (20 atoms): 325 to 765 s each on 8 vCPUs (AMD EPYC).", "relaxation of the lowest candidates by B3LYP-D4 in C-PCM water, in PySCF, 2 runs (20 atoms): 208 to 219 s each on 8 vCPUs (AMD EPYC).", "vibrations by B3LYP-D4 in C-PCM water, in PySCF, 3 runs (20 atoms): 285 to 407 s each on 16 vCPUs (AMD EPYC).", "search by a learned potential (OrbMol-v2) plus a model of solvation, 4 runs (2 to 9 atoms): 10 to 30 s each on 4 vCPUs (AMD EPYC).", "relaxation of the lowest candidates by B3LYP-D4 in C-PCM water, in PySCF, 5 runs (2 to 12 atoms): 12 to 133 s each on 4 vCPUs (AMD EPYC).", "vibrations by B3LYP-D4 in C-PCM water, in PySCF, 5 runs (2 to 12 atoms): 4 to 235 s each on 4 vCPUs (AMD EPYC, Intel Xeon).", "def2-TZVPD single points in PySCF, in four functionals in SMD water, and in ωB97M-V also in C-PCM and a vacuum, 8 runs (2 to 20 atoms): 5 to 383 s each on 4 vCPUs (AMD EPYC, Intel Xeon)."]}